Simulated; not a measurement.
{"formula": "LaCr(PO4)2", "space_group": "P-3", "property": "lattice thermal conductivity", "of": {"temperature_K": 300}, "method": {"name": "the phonons' Boltzmann equation with three-phonon, four-phonon and isotope scattering but none by spins, and wave-like tunnelling between branches, on forces from r²SCAN+U", "program": "The DFT code, phono3py 4.13 and FourPhonon 1.3, with our own scripts for the force constants", "known_error": "In our test of r²SCAN near 300 K on 7 crystals with such strongly damped phonons, it was typically a factor of 1.4 from the measured value, and mostly too low. None of those was a metal or a magnet, or held hydrogen."}, "notes": ["The crystal is taken as perfectly ordered, and any mixing of its elements on one kind of site, as in a solid solution, would usually lower the conductivity, and greatly if their masses differ widely.", "The conductivity is a mean over directions, for the perfect lattice as it is at 0 K, whether or not that survives to this temperature.", "The force constants were fitted to the forces in 118 randomly displaced supercells, with Born charges found by perturbation theory with PBEsol+U, on the crystal as relaxed in that, with a U of 2.8 eV on Cr.", "The forces are those of the ferromagnetic state that was calculated, at 0 K. Heat that the spins carry is left out, and so is their scattering of phonons. That scattering would lower the lattice's part, above all where the spins are disordered. In our test at 300 K, MnF₂, MnO and MnTe, and NiO and Fe₂O₃ with a U, came out at 0.7 to 1.4 times their measured conductivities, but Cr₂O₃ at 3.4 times.", "The strongest bonds set the cubic forces' share, which says little of a loosely held atom.", "The carriers' medians are weighted by the heat that each mode carries, and that of the free path needn't be the product of the other two. These medians follow whichever modes still carry the heat, so more scattering can raise them.", "Branches are counted from the lowest at each wavevector.", "The phonons' mesh has 847 wavevectors, and a listed mode's share of the heat is that of all its equivalent wavevectors together. The modes nearest Γ also stand for the longer waves that the mesh misses, so their shares, and those of the lowest frequencies, depend on the mesh. The four-phonon rates are sampled at random, so the lifetime and share of a mode that is scattered mostly that way can be far off.", "Tunnelling between branches is in the conductivity, and is left out of the shares of the heat and of the medians.", "An element's sites are numbered in the order in which the structure lists them.", "The heat capacity and the diffusivity too are the vibrations' alone.", "Wavevectors q are in the reciprocal axes of the conventional cell.", "The remaining notes are on the crystal's structure and ground state.", "In our tests on oxides, the gap in r²SCAN with a U missed measured ones by 0.5 eV on average, and was about as often too wide as too narrow.", "r²SCAN+U can choose the wrong magnetic order, or give one to a crystal that really has none."], "caution": "Some of these results are doubtful; see the notes after them.", "structure": {"cell": {"a": 4.886, "c": 6.914}, "sites": [["La", "1a", 0, 0, 0], ["Cr", "1b", 0, 0, 0.5], ["P", "2d", "1/3", "2/3", 0.2526], ["O", "2d", "1/3", "2/3", 0.0306], ["O", "6g", 0.0743, 0.3374, 0.3174]], "relaxed_in": "r²SCAN+U (U = 1 eV on Cr)", "starting_structure": "a calculated one from the Alexandria database"}, "values": {"conductivity_W_per_m_K": 2.6, "conductivity_by_axis_W_per_m_K": {"a": 2.7, "b": 2.7, "c": 2.3}, "isotopically_pure_conductivity_W_per_m_K": 2.6, "conductivity_in_100_nm_grains_W_per_m_K": 2.3, "conductivity_by_axis_within_one_100_nm_grain_W_per_m_K": {"a": 2.5, "b": 2.5, "c": 2.0}, "frequency_below_which_heat_is_carried_in_100_nm_grains_cm-1": {"50%": 147, "90%": 373}, "percent_of_heat_by_the_lowest_three_branches_in_100_nm_grains": 39, "lattice_thermal_diffusivity_mm2_per_s": 1.1, "isochoric_heat_capacity_MJ_per_m3_K": 2.28, "heat_carriers": {"median_free_path_nm": 2.5, "median_speed_km_per_s": 2.8, "median_lifetime_ps": 0.92, "percent_of_heat_capacity_that_carries_half_the_heat": 5.4}, "frequency_below_which_heat_is_carried_cm-1": {"50%": 116, "90%": 363}, "percent_of_heat_by_frequency_cm-1": {"0 to 50": 26, "50 to 100": 20, "100 to 150": 10, "150 to 200": 12, "200 to 250": 8, "250 to 300": 7, "300 to 350": 5, "350 to 400": 4, "400 to 450": 3, "over 450": 4}, "percent_of_heat_by_branch": {"1": 10, "2": 19, "3": 17, "4": 4, "5": 6, "6": 3, "7 to 36": 42}, "modes_that_carry_the_most_heat": [{"branch": 3, "at": "q = (1/11, 0, 0)", "equivalent_wavevectors": 6, "frequency_cm-1": 38, "speed_km_per_s": 5.8, "lifetime_ps": 8.9, "percent_of_heat": 5.2}, {"branch": 2, "at": "q = (1/11, 0, 0)", "equivalent_wavevectors": 6, "frequency_cm-1": 28, "speed_km_per_s": 4.4, "lifetime_ps": 15, "percent_of_heat": 5.1}, {"branch": 1, "at": "q = (1/11, 0, 0)", "equivalent_wavevectors": 6, "frequency_cm-1": 25, "speed_km_per_s": 3.3, "lifetime_ps": 18, "percent_of_heat": 3.4}, {"branch": 3, "at": "q = (0, 0, 1/7)", "equivalent_wavevectors": 2, "frequency_cm-1": 45, "speed_km_per_s": 6.5, "lifetime_ps": 12, "percent_of_heat": 3.0}, {"branch": 3, "at": "q = (0, 1/11, 1/7)", "equivalent_wavevectors": 6, "frequency_cm-1": 59, "speed_km_per_s": 5.4, "lifetime_ps": 4.6, "percent_of_heat": 2.1}, {"branch": 2, "at": "q = (1/11, 0, 1/7)", "equivalent_wavevectors": 6, "frequency_cm-1": 33, "speed_km_per_s": 3.5, "lifetime_ps": 9.8, "percent_of_heat": 1.9}, {"branch": 1, "at": "q = (0, 1/11, 1/7)", "equivalent_wavevectors": 6, "frequency_cm-1": 31, "speed_km_per_s": 3.1, "lifetime_ps": 9.5, "percent_of_heat": 1.4}, {"branch": 1, "at": "q = (1/11, 0, 1/7)", "equivalent_wavevectors": 6, "frequency_cm-1": 31, "speed_km_per_s": 2.8, "lifetime_ps": 8.0, "percent_of_heat": 1.0}], "heat_capacity_weighted_anharmonic_linewidth_percent_of_frequency": 4.3, "cubic_forces_at_classical_thermal_displacements_percent_of_harmonic": 13, "four_phonon_percent_of_heat_carrying_phonons_scattering": 18, "tunnelling_percent_of_conductivity": 18}, "ground_state": {"method": "r²SCAN+U", "program": "dft", "energy_above_hull_meV_per_atom": 21, "magnetic_order": "ferromagnetic", "kind_of_order_is_decided_in_this_method": false}, "notes_on_the_results": {"notes": ["The conductivity would be 21% higher without four-phonon scattering, and unchanged in the relaxation-time approximation.", "Our own correction for the longest sound waves, which phono3py's mesh samples poorly, gives 8% of the conductivity.", "The grains' walls are taken to scatter every phonon. The conductivity in grains includes 0.48 W/(m K) of tunnelling, which was calculated again with the walls' scattering added to the modes' widths. The values by axis within one grain include tunnelling.", "Tunnelling isn't calculated again for the mean values without four-phonon scattering and with one isotope of each element, but is held at 0.48 W/(m K).", "By the fitted force constants, the lowest optical mode at Γ is 72 cm⁻¹, moving the atoms mostly perpendicular to c, with 56% of its kinetic energy on La and 30% on O (21% on O1); and the lowest mode of the waves that double the cell, at A, is 35 cm⁻¹, moving the atoms mostly perpendicular to c, with 71% of its kinetic energy on La and 26% on O (20% on O2). Under 40 cm⁻¹ the fit can be off by tens of cm⁻¹, and can hide a weak instability. A mode can be low because its atoms are heavy, so these shares needn't show which atom is held most loosely.", "At 300 K its phonons are strongly damped. Heat then also shifts their frequencies, which is left out, and can change the value by a third or more.", "A separate calculation of its harmonic spectrum, by frozen waves, found no imaginary mode at its own wavevectors.", "The remaining notes are on the crystal's structure and ground state.", "The magnetic order is undecided, since the lowest states are too close to rank with confidence.", "The gap depends on the order: in r²SCAN+U and on the same k-points, another state, with opposed spins and no net moment, has a gap that is 0.13 eV wider."]}, "run_times": {"this_property": ["Drawing of randomly displaced supercells: 2 s on 4 vCPUs (Intel Xeon).", "r²SCAN+U single point, 110 runs (spin-polarised): from 6 s (60 atoms, 4 k-points) to 28 s (60 atoms, 2×2×2 k-mesh) on 16 vCPUs, summing to 25 min.", "r²SCAN+U single point, 12 runs (36 atoms, spin-polarised): from 24 s (6 k-points) to 43 s (2×2×2 k-mesh) on 4 vCPUs (Intel Xeon), summing to 5.6 min.", "PBEsol+U single point, 2 runs (12 atoms, spin-polarised): 10 s (288 k-points) and 18 s (81 k-points) on 4 vCPUs.", "PBEsol+U relaxation (12 atoms, 81 k-points, spin-polarised, 7 steps): 18 s on 4 vCPUs (AMD EPYC).", "PBEsol+U single point with band energies, 2 runs (12 atoms, 288 k-points, spin-polarised): 9 s (bands at 91 k-points) and 13 s (bands at 67 k-points) on 16 vCPUs (AMD EPYC).", "PBEsol+U single point with band energies (12 atoms, 288 k-points, bands at 15 k-points, spin-polarised): 17 s on 4 vCPUs (AMD EPYC).", "PBEsol+U DFPT permittivity and Born charges with their ground state (12 atoms, 81 k-points, further k-points of its own for the field's response, spin-polarised): 15 s on 16 vCPUs (Intel Xeon).", "phono3py and FourPhonon, phonon Boltzmann transport with three-phonon scattering and randomly sampled four-phonon processes, after a fit of force constants to given forces (12 atoms, 847 three-phonon q-points): 5.8 min on 16 vCPUs (AMD EPYC).", "Together these used 8.8 vCPU-hours."]}}